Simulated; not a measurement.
{"step": "Rh(C2H4)2(Cp)* → Rh(cyclo[CCHCHCHCH])(C2H4)2* + H*", "abbreviations": {"Cp": "cyclopentadienyl, C5H5"}, "face": "RhAl(110)", "about": "Part of a network of reactions for the thermal atomic layer deposition of RhAl on itself. The slab was cut from the crystal at rev-vdW-DF2's lattice (a = 2.990 Å), and is 6.4 Å thick, with its lowest 50% of atoms held and Al and Rh outermost. In rev-vdW-DF2 it had the lowest surface energy of 8 endings of 5 low-index faces that aren't polar, each in its smallest cell, at chemical potentials midway between those of the film's equilibria with its two neighbouring solids. In rev-vdW-DF2's tests of this slab with Cl, CO and an adatom, a finer k-mesh than the energies' moved an energy of adsorption by up to 0.04 eV (2.3%), a wider cell (where the site was the same) by 0.009 eV (0.5%), and more held layers by 0.06 eV (3.7%), where the percentages are of those energies' mean size.", "method": "Plane-wave PAW DFT in our DFT code. rev-vdW-DF2 made the structures and vibrations, from starts that learned potentials proposed, and r²SCAN+rVV10, optB88-vdW and RPBE are single points on those structures. optB88-vdW is close kin to rev-vdW-DF2, so their agreement shows little, and RPBE has no dispersion, so it binds large fragments too weakly. A star marks what is adsorbed. Each fragment is alone in its cell on a clean face, where a film that grows is crowded and rough. Energies are electronic, with no zero-point energy unless they say so. The slab is Al56Rh56, with its lowest 56 atoms held, in a cell of 1.77 nm² by 27.5 Å, with a dipole correction. Its k-mesh is 2×2 shifted for structures and 2×2 shifted for energies, which are extrapolated from a Gaussian smearing of 0.2 eV. Each energy had a search for lower electronic states. rev-vdW-DF2's also tested for a magnet, and the other methods have spin only where it found one. Wavenumbers are with the slab held still, so by the reduced mass the stretch of a bond to one of its atoms is too low, by up to about half where that atom is much the lighter. Reactants and products are each at their lowest found, and apart, from runs that aren't among those timed here. For a metal complex that any cycle doses, a whole silane, H2, O2, O3 and N2O, that is only among the forms in which it lands from the gas. Free molecules and solids were relaxed in rev-vdW-DF2 too, in cells and meshes of their own, and each method has one cutoff for them and the slab. Atoms count as bonded within 1.22 times the sum of their covalent radii plus 0.1 Å, and hollows of different stacking aren't told apart.", "search": "The learned potential PET-MAD began 18 scans and 40 guesses with the bonds half made, and refined the lowest, which it also tried at 24 other places. Another learned potential climbed from 32 copies of the lowest tops. DFT tried 4 of the lowest paths, and a lower one may exist. Moves between sites and conformers are taken to be faster than the step. One calculator jumped between all these structures, which is the likely cause of any warning on its trajectory's energy.", "known_errors": ["Against 15 barriers of small molecules on Ru, Rh, Ir and NiAl, derived from measurements (three are those of functionals that match molecular beams, one of them RPBE), the mean absolute error was 0.41 eV (46% of the mean size) in rev-vdW-DF2, 0.50 (55%) in r²SCAN+rVV10, 0.35 (39%) in optB88-vdW and 0.16 (18%) in RPBE. On average rev-vdW-DF2 put the 7 from the gas 0.56 eV (77%) too low, the 5 splittings on the surface 0.29 eV (31%) too low and the 3 recombinations 0.28 eV (22%) too high. In rev-vdW-DF2, 29 differences between them of over 0.2 eV (0.87 on average) were 58% off, and 86% had the right sign. So rev-vdW-DF2 missed our pass mark (0.2 eV and 25%, with differences under 50% off and 85% right in sign). RPBE met it. Trends between faces are barely tested. No measured case had a halogen, a precursor or a large ligand, or was on Mo or a silicide.", "In all 26 whole reactions that were checked against tabulated enthalpies (of metal halides, carbonyls and RuO₄), all four methods put the way from the gaseous precursor to the film too far uphill, by a mean 1.6 to 1.9 eV a molecule (47% to 57% of the mean size). Their spread doesn't show this error, and how it's shared among the steps is unknown.", "A random 162 steps were searched again on PET-MAD alone, about three times as hard and from another seed. In rev-vdW-DF2 its top was over 0.1 eV lower (about 14% of a typical barrier) in 24, and that much higher in 11. Only 10 of the lower ones were converged saddles that lead to the products, and those were at most 0.5 eV lower.", "As a test of the program alone, VASP made r²SCAN+rVV10 single points on the same structures for 1099 steps of smaller fragments without spin. Its barriers differed from our DFT code's by a mean 0.004 eV (0.6% of their mean size), and by at most 0.03."], "outcome": "The top is a saddle that was converged on DFT's forces, with a negative curvature along its mode. DFT relaxations from its two sides gave the structures before and after it. Those could stop at 0.05 eV/Å, so either may be a shelf and no true minimum.", "top_above_the_reactants_eV": {"rev-vdW-DF2": 0.49, "r²SCAN+rVV10": 0.47, "optB88-vdW": 0.57, "RPBE": 0.8, "range": "0.33 eV, 57% of their mean size (0.10 eV without RPBE)"}, "top_above_the_free_molecule_eV": {"rev-vdW-DF2": -0.29, "r²SCAN+rVV10": -0.48, "optB88-vdW": -0.28, "RPBE": 1.05, "range": "1.53 eV, 291% of their mean size (0.20 eV without RPBE)", "signs": "differ, but only by RPBE's"}, "reaction_energy_eV": {"rev-vdW-DF2": -1.04, "r²SCAN+rVV10": -1.25, "optB88-vdW": -0.92, "RPBE": 0.09, "range": "1.34 eV, 162% of their mean size (0.33 eV without RPBE)", "signs": "differ, but only by RPBE's"}, "rates": {"about": "By transition-state theory, at kT/h over the highest in free energy of the top and the two sides, with no tunnelling, diffusion or count of equivalent paths. Where two fragments meet, a constant is per site, and is to be multiplied by both coverages. The adsorbate's atoms vibrate harmonically on a rigid slab, with imaginary modes and those under 50 cm⁻¹ raised to that, which understates the entropy of what is loosely bound.", "°C": [200, 300, 400], "forward": {"rev-vdW-DF2_zero_point_change_to_the_top_eV": -0.17, "rev-vdW-DF2_prefactor_over_the_top_at_300_°C_per_s": "1.6e+12", "log10_rate_constant_per_s": {"rev-vdW-DF2": [8.7, 9.4, 9.8], "r²SCAN+rVV10": [8.9, 9.5, 9.9], "optB88-vdW": [7.9, 8.7, 9.3], "RPBE": [5.4, 6.7, 7.5], "range": [3.5, 2.8, 2.4], "range_without_RPBE": [1.0, 0.8, 0.6]}}, "backward": {"rev-vdW-DF2_zero_point_change_to_the_top_eV": 0.09, "rev-vdW-DF2_prefactor_over_the_top_at_300_°C_per_s": "1.3e+13", "log10_rate_constant_per_s": {"rev-vdW-DF2": [-4.1, -1.1, 1.0], "r²SCAN+rVV10": [-6.2, -2.9, -0.5], "optB88-vdW": [-3.7, -0.7, 1.3], "RPBE": [4.7, 6.1, 7.2], "range": [10.9, 9.0, 7.7], "range_without_RPBE": [2.5, 2.2, 1.8]}}, "from_the_gas": {"about": "Of an ideal gas that is trapped at every collision, and then either leaves or takes this step, on 15 sites a nm².", "collisions_per_site_and_s_at_10_Pa": [5400.0, 4900.0, 4500.0], "log10_chance_per_collision": {"rev-vdW-DF2": [-0.9, -1.5, -1.9], "r²SCAN+rVV10": [0.0, -0.2, -0.6], "optB88-vdW": [-1.0, -1.6, -2.0], "RPBE": [-15.2, -13.3, -11.9], "range": [15.2, 13.1, 11.3], "range_without_RPBE": [1.0, 1.4, 1.4]}}}, "in_rev-vdW-DF2": {"apart": {"Rh(C2H4)2(Cp)*": "C to 1 Rh", "Rh(cyclo[CCHCHCHCH])(C2H4)2*": "Rh to 2 Al and 2 Rh; C to 1 Al (×3); C to 1 Rh (×2)", "H*": "H to 1 Al and 2 Rh"}, "along_the_path": {"before": {"eV_against_the_top_on_the_structures_mesh": -0.49, "parting_C18–H19_Å": 1.09, "bonded": "C to 1 Rh"}, "top": {"eV_against_the_top_on_the_structures_mesh": 0.0, "parting_C18–H19_Å": 1.59, "bonded": "C to 1 Rh; H to 1 Rh"}, "after": {"eV_against_the_top_on_the_structures_mesh": -0.32, "parting_C18–H19_Å": 2.53, "bonded": "C to 1 Al and 1 Rh; H to 1 Rh"}}, "at_the_top": {"bonds_to_the_slab_Å": {"C18–Rh(s)": [2.15], "H19–Rh(s)": [1.66]}, "own_bonds_Å": {"Rh1–C2": 2.13, "Rh1–C5": 2.14, "C2–C5": 1.41, "Rh1–C8": 2.14, "Rh1–C11": 2.14, "C8–C11": 1.41, "Rh1–C14": 2.28, "Rh1–C16": 2.19, "C14–C16": 1.44, "Rh1–C18": 2.3, "C16–C18": 1.46, "Rh1–C20": 2.24, "C18–C20": 1.45, "Rh1–C22": 2.31, "C14–C22": 1.41, "C20–C22": 1.43}, "bader_charge_e": -0.14, "bader_charges_e": {"Rh1": 0.52, "C2": -0.1, "C5": -0.09, "C8": -0.1, "C11": -0.09, "C14": -0.07, "C16": -0.12, "C18": -0.3, "C20": -0.11, "C22": -0.07}, "work_function_eV": {"clean": 5.02, "with_it": 4.29}, "d_band_centre_of_the_bonded_atoms_when_clean_eV": -1.62, "largest_move_of_a_slab_atom_Å": 0.18, "wavenumbers_cm-1": "618i 22 31 43 63 71 89 144 154 189 210 214 230 298 341 360 396 409 474 502 519 564 577 699 713 767 796 802 803 810 817 849 876 894 899 928 946 958 965 1005 1013 1045 1096 1156 1178 1182 1194 1202 1263 1314 1362 1408 1415 1424 1477 1488 1534 2949 3015 3025 3029 3059 3070 3084 3090 3107 3111 3136 3151", "structure_Å": "Rh1 0.00 0.00 3.81; C2 -1.95 -0.81 3.58; H3 -2.73 -0.04 3.61; H4 -1.98 -1.44 2.68; C5 -1.40 -1.31 4.78; H6 -0.97 -2.31 4.80; H7 -1.74 -0.93 5.74; C8 -0.86 1.96 3.82; H9 -0.18 2.66 3.33; H10 -1.88 1.97 3.41; C11 -0.63 1.55 5.15; H12 -1.46 1.23 5.78; H13 0.23 1.94 5.70; C14 1.87 -1.28 4.08; H15 2.03 -1.96 4.91; C16 1.18 -1.58 2.86; H17 0.75 -2.56 2.62; C18 1.27 -0.46 1.94; H19 -0.17 0.10 1.52; C20 1.88 0.59 2.74; H21 2.05 1.62 2.40; C22 2.30 0.07 4.01; H23 2.85 0.62 4.77; Rh(s) 0.41 -0.22 -0.01"}}, "notes": ["Rh(C2H4)2(Cp)* is taken as it lands from the gas, with no full bond from its Rh to the slab. A form with one may be much lower, and may be the one in which it lands on another face.", "Whatever has over nine atoms other than H is in a wider cell than the rest. Each energy is taken against its own cell's clean slab.", "In RPBE the reactant lies above the free molecule at this structure, so that method's rates here mean little."], "doubts": ["Some of these results are doubtful; see the notes after them."], "notes_on_the_results": {"doubts": ["Rh(cyclo[CCHCHCHCH])(C2H4)2* has a ring that lies on the slab, and holds its Rh by only one carbon, so it's well on the way to splitting."]}, "run_times": ["a search for a fragment's poses with the learned potential PET-MAD (135 atoms): 940 s on 16 vCPUs (AMD EPYC).", "a search for a step's saddles with the learned potential PET-MAD (135 atoms): 2,244 s on 16 vCPUs (Intel Xeon).", "rev-vdW-DF2 search for a saddle and its ends in our DFT code, with the learned potential PET-MAD choosing the steps, 2 runs (135 atoms): 1,071 to 4,574 s each on 16 vCPUs (AMD EPYC, Intel Xeon).", "rev-vdW-DF2 relaxation of a slab in our DFT code (112 atoms): 67 s on 16 vCPUs (AMD EPYC).", "rev-vdW-DF2 single point on a slab in our DFT code, with a search for lower electronic states, 3 runs (112 to 135 atoms): 45 to 763 s each on 16 vCPUs (AMD EPYC, Intel Xeon).", "r²SCAN+rVV10 single point on a slab in our DFT code, with a search for lower electronic states, 2 runs (112 to 135 atoms): 139 to 399 s each on 16 vCPUs (AMD EPYC, Intel Xeon).", "optB88-vdW single point on a slab in our DFT code, with a search for lower electronic states, 2 runs (112 to 135 atoms): 38 to 77 s each on 16 vCPUs (AMD EPYC, Intel Xeon).", "RPBE single point on a slab in our DFT code, with a search for lower electronic states, 2 runs (112 to 135 atoms): 39 to 48 s each on 16 vCPUs (AMD EPYC).", "searches for saddles and their ends with a learned potential, and not DFT (135 atoms): 22 s on one shared H100.", "rev-vdW-DF2 force constants of an adsorbate by finite differences in our DFT code, 4 runs (135 atoms): 907 to 1,795 s each on 16 vCPUs (AMD EPYC, Intel Xeon)."]}